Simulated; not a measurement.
{"formula": "Sr5CaAl2O8F2", "space_group": "Fmm2", "property": "point defect", "of": {"defect": "Li on Ca's site"}, "method": {"name": "HSE06 supercell at one k-point, with the atoms held where r²SCAN left them after a search in PBEsol, and corrected for its size", "program": "VASP 6.6.1, with our DFT code for the band gap and the permittivities, and pydefect 0.10.1 for the correction", "known_error": "Only two deep acceptors' levels were checked, which were 0.06 and 0.13 eV deeper than measured; it binds localised holes less deeply than our study in r²SCAN, by up to 2 eV in the widest gaps."}, "notes": ["Charges from +1 to −1 were calculated, in a supercell of 72 atoms whose images lie 9.5 Å apart. There, at one mean-value k-point, away from Γ, VASP relaxed nine defect structures with PBEsol, and then, with r²SCAN, the best at each charge that the defect held. A relaxation stops, often at its first step in the second functional, once it is predicted to gain under 4 meV more in the first or 8 meV in the second, and that gain is counted. One that runs out of steps may have up to 50 meV left. The size correction (after Kumagai and Oba) uses a static permittivity of 16.1 to 17.1 by axis.", "This Li has no valence electron left to give once the defect's charge is −1, so at +1 the further holes are on the host's atoms. Only the nearest neighbours are listed, so longer bonds may be left out.", "The remaining notes are on the crystal's structure and ground state.", "The gap in r²SCAN is typically 20 to 30% too narrow, by our tests."], "caution": "Some of these results are doubtful; see the notes after them.", "values": {"host_band_gap_eV": 5.99, "stable_charges": null, "transition_levels": [{"charges": "+1/-1", "above_valence_band_eV": null, "below_conduction_band_eV": null}]}, "structure": {"cell": {"a": 9.514, "b": 11.077, "c": 9.41}, "sites": [["Sr", "4a", 0, 0, 0], ["Sr", "8b", 0.25, 0.25, 0.0903], ["Sr", "8d", 0.1678, 0, 0.3359], ["Ca", "4a", 0, 0, 0.6623], ["Al", "8c", 0, 0.2497, 0.3366], ["O", "8c", 0, 0.1471, 0.4831], ["O", "8c", 0, 0.1466, 0.1934], ["O", "16e", 0.1418, 0.1473, 0.8327], ["F", "8d", 0.2441, 0, 0.5872]], "relaxed_in": "r²SCAN", "starting_structure": "a calculated one from the Materials Project"}, "ground_state": {"method": "r²SCAN", "program": "our DFT code", "energy_above_hull_meV_per_atom": 9, "magnetic_order": "none"}, "notes_on_the_results": {"notes": ["VASP then ran HSE06 on three of the defect's structures and on the perfect cell, with the atoms held. Those are the states that were stable in r²SCAN or might become so, and the hybrid hasn't tested any other charge. The valence-band top is the perfect cell's highest level, moved by r²SCAN's step from its k-point to the true top, and the gap of 6.0 eV is HSE06's by our DFT code.", "As the Fermi level rises through the gap, the defect's charge seems to go from +1 to −1. (+1/−1) isn't settled: at a charge of 0, the study in r²SCAN, with self-interaction taken out, traps its hole, and the hybrid binds it less than that study does, and by under 0.6 eV if at all, on a structure from that study. Whatever that state's energy, the charges +1 and −1 cross 0.68 eV above the valence-band top and 5.31 eV below the conduction-band bottom, so the acceptor level is at least that deep. The charge of +1 may not be stable at all, since the state at a charge of 0 may lie lower.", "Counting from the valence-band top, the study from r²SCAN's energies, in the same gap, has (0/−1) at 1.13 eV. That study's energy at a charge of 0 isn't plain r²SCAN's, whose self-interaction tends to spread a carrier. The trapped hole's energy is taken from its orbital, as calculated in the same structure without that carrier.", "At a charge of −1, it has 2 O at 1.99 Å and 2 F at 2.31 Å, where Ca had 6 O at 2.35 to 2.66 Å and 2 F at 2.43 Å (of which 4 O are now 3.22 Å away), and lies 0.6 Å off the site. At a charge of +1, it has 3 O at 1.91 to 2.30 Å and 1 F at 2.62 Å, where Ca had 6 O at 2.35 to 2.66 Å and 2 F at 2.43 Å (of which 3 O are now 3.31 to 3.34 Å away and 1 F is now 2.63 Å away), and lies 0.8 Å off the site, and 2 O atoms have moved 0.7 to 0.8 Å off their sites, and two O have formed a bond of 1.52 Å.", "With self-interaction taken out, the study in r²SCAN traps a hole 1.13 eV from the valence-band top, at a charge of 0. Methods can differ by half an eV or more on such a carrier, even on one structure.", "These further numbers aren't settled. A state at a charge of 0 isn't counted, since a carrier is bound less than in r²SCAN with its self-interaction taken out. If it is counted, then by HSE06's own states, at +1, 0 and −1, the metastable (0/−1) lies 0.59 eV above the valence-band top.", "No starting structure put a second hole into the first one's distortion, so a state with two may lie lower than any here, which would deepen its level or add one.", "HSE06 often makes so wide a gap too narrow, by a few tenths of an eV or, in the widest, by over 2 eV, so levels may lie further from one edge or both than is given, and one just inside the true gap may be missed."]}, "run_times": {"this_property": ["Our DFT code, r²SCAN single point (18 atoms, 36 k-points): 14 s on 4 vCPUs (Intel Xeon).", "Our DFT code, HSE06 single point with band energies (18 atoms, 3×3×3 k-mesh, bands at 2 k-points): 69 s on 16 vCPUs (Intel Xeon).", "Our DFT code, r²SCAN single point with band energies (18 atoms, 75 k-points, bands at 4 k-points): 16 s on 4 vCPUs (Intel Xeon).", "Our DFT code, r²SCAN DFPT Γ-point phonons, permittivity and Born charges with their ground state (18 atoms, 36 k-points, further k-points of its own for the field's response): 35 s on 16 vCPUs (AMD EPYC).", "pydefect, finite-size charge corrections, 18 runs: 2 to 3 s each on 4 vCPUs (AMD EPYC), summing to 46 s.", "Its runs, timed or not, include those on the perfect crystal, and the semilocal search for the defect's structures."]}}